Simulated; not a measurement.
{"subject": "2H-WS₂ with P on 6.25% of the S sites (2.3×10²¹ cm⁻³)", "series": ["Dopants on 6.25% of the S sites of 2H-WS₂ (2.3×10²¹ cm⁻³)", "P on S in 2H-WS₂"], "host": {"name": "2H-WS₂", "space_group": "P6_3/mmc", "conventional_vectors_ang": {"a": [3.17, 0.0, 0.0], "b": [-1.585, 2.746, 0.0], "c": [0.0, 0.0, 12.494]}, "about": "Its lattice was relaxed beforehand in our DFT code, with r²SCAN+rVV10. It's the bulk layered crystal, and not a monolayer. Where the cell has several layers, only one holds a dopant.", "conduction_edge_at": "0.53 of the way from Γ to K", "valence_edge_at": "Γ"}, "cell": {"about": "One neutral dopant in a periodic cell with the undoped lattice, so the dopants form an ordered array, all of them substitutional, with no pairs, clusters or compensating defects. It doesn't show whether so much can be dissolved, or how much of it would be active in a real sample. In particular, one neutral dopant can't form a negative DX centre by taking another's electron.", "formula": "W8S15P", "nearest_dopants_apart_ang": 6.3, "vectors_ang": [[3.17, 5.491, 0.0], [-3.17, 5.491, 0.0], [0.0, 0.0, 12.494]]}, "structure": {"method": "r²SCAN+rVV10 in VASP 6.6.1 (our patched build), on a k-mesh of 4×4×4, shifted off Γ, with our own optimiser. PBEsol first relaxed 6 starts with no symmetry in a cell of 72 atoms: the dopant on its site, with its neighbours moved out or in, with a bond broken in either of two ways, and shaken. r²SCAN+rVV10 then relaxed the lowest few there, each with the symmetry that it nearly had, and the best once more with no symmetry and a bond stretched. The lowest, and up to three others that might be lower at this concentration, were then relaxed in this cell. A form with less symmetry is taken only if it's lower by about 0.03 eV. In r²SCAN+rVV10, a dopant whose valence differs from the replaced atom's began with a moment, and unless one is given lost it, or was lower without it. A hybrid's own relaxation, which wasn't run, might trap a carrier that this leaves free.", "site": "S site, beside 3 W", "point_group": "3m", "keeps_the_site's_symmetry": true, "dopant's_move_ang": 0.04, "bonds_ang": ["W 2.412", "W 2.412", "W 2.412"], "the_replaced_atom's_bonds_ang": ["W 2.409", "W 2.409", "W 2.409"], "atoms_near_the_dopant_ang": ["P 0.000 0.000 0.000", "W 0.000 1.822 1.581", "W 1.578 -0.911 1.581", "W -1.578 -0.911 1.581", "S 0.000 0.000 3.152"]}, "lattice_strain": {"method": "r²SCAN+rVV10 in VASP 6.6.1 (our patched build): the doped cell's stress, less the undoped cell's and corrected for the plane waves' cutoff and the forces left on its atoms, over the host's stiffness. This is the strain that would free the cell, to first order, averaged over the dopant's orientations. It includes the free carriers' own effect. The bands below are at the undoped lattice, and the gap's further change is the undoped host's under this strain, in r²SCAN+rVV10.", "known_error": "Against measured lattices, for 17 dopants in Si, Ge, diamond, GaAs, GaSb and two oxides, the median error in the strain over the dopants' density was 0.25 Å³, or 9%, with every sign right, which passed our check. In those oxides, Nb's in SrTiO₃ was 1% too large, and Sn's in In₂O₃ 37% too small. It has no layered host.", "mean_linear_strain_percent": -0.26, "by_axis_percent": {"across c": 0.409, "along c": -1.597}, "linear_strain_over_the_dopants'_density_ang3": -1.13, "gap's_further_change_eV": -0.088}, "bands": {"method": "Each method is a self-consistent run in VASP 6.6.1 (our patched build) on the structure above, with a Gaussian smearing of 0.08 eV and no spin–orbit coupling. Our own script unfolds its orbitals by projecting them on the host's Bloch states. A doped cell's band edge is where most of the weight of the host's edge state has gone, so the dopant's own states may lie in the gap beyond it. Where the dopant splits degenerate states, an edge or valley is the mean of those that fold onto one k-point of the cell. Changes are from the same cell with no dopant, and an edge's own shift is against the mean potential at the cores of the host's atoms beyond the dopant's neighbours. A share on an atom is that of the weight within all the atoms' spheres. Carriers count as free where over half of their orbital (or 35%, if that gives a whole number of them) lies on the host's few states nearest the edge, or nearly all on its nearest dozen, and the edge itself holds some. Two filled orbitals that share one such state evenly count as one. The plane waves reach 330 eV, with the PAW files P_GW, S_GW and W_sv. The undoped host's Fermi surface for that many carriers comes from fine k-meshes of its primitive cell, in the same method, at 0 K, and gives the rigid bands' values. The unfolded band's shift and slope at 4 pairs of k-points then give the values with the dopant, and those with the same carriers in a uniform background in its place. Those points lie away from the array's Bragg planes, on HSE06's surface for the nearest of 0.5, 1, 2 or 3 carriers in the cell. An ordered array also slows an orbital just by mixing in the host's states that it folds nearby, as a random alloy wouldn't. So the slope is divided by that which the same mixture of up to 14 of the nearest would have in the rigid bands. The Fermi level and the edges keep the array's repulsion between those states, except among nearly level ones, whose mean is taken. The optical mass is ne²/ε₀ωp², with ωp unscreened, so a measured plasma edge lies lower by about √ε∞. It has no enhancement by phonons. None of these functionals has the carriers' dynamical screening, which narrows a real doped crystal's gap, and only the hybrid has part of their exchange.", "known_error": "The masses missed our check against measured plasma energies: for 10 pairs of host and dopant, HSE06's median error was 32%, and the meta-GGAs' 19 to 34%. In HSE06, Mo in In₂O₃ got no mass, and counts as a miss. P in Ge was within 1%, Sn in In₂O₃ about 10% too light, C in GaAs 45% too heavy, and Nb in SrTiO₃ 65% too light. Two labs' masses for Al in ZnO themselves differ by a factor of 1.8. The rise of the absorption edge, or of the Fermi level over the valence edge, missed our check: for 10 donors in oxides and GaN, HSE06's was always above the measured one, by a median of 0.24 eV, or 82%, and the meta-GGAs' by 0.23 to 0.29 eV. It had the right order in 39 of the 41 pairs of one lab's samples that differ by over 0.05 eV. The gap's narrowing by carriers missed our check: for Si in β-Ga₂O₃ and Zn in GaAs, HSE06 gave only about 12% of that inferred from measurements, and the meta-GGAs about 5%. In our tests on F in ZnO and Al in Si, a cutoff of 620 eV with finer grids moved the meta-GGAs' change of gap, Fermi level and mass by at most 1%. For Al in 54 atoms of Si, a finer k-mesh moved HSE06's by 3%, 1% and under 1%. The array's shape matters. For 147 dopants in two shapes of cell, scaled to one concentration, r²SCAN's change of gap differed by a median of 0.012 eV (28% of it), and for one in ten by over 0.04 eV, or more than its own size. Between two shapes of cell, for 120 donors and acceptors in r²SCAN, the dopant's effect on the Fermi level differed by a median of 0.006 eV (2% of its depth), and for one in ten by over 0.04 eV (9%). Its effect on the mass differed by under 4% of the mass for nine in ten. ", "HSE06, a screened hybrid": {"k_mesh": "3×3×3, through Γ", "spin": "It was run without spin.", "outcome": "Each dopant gives 1 free hole to the host's valence band, or 2.3×10²¹ cm⁻³.", "undoped_gap_eV": 1.576, "gap_change_eV": -0.304, "conduction_edge": {"shift_eV": 0.075, "weight_kept_percent": 96, "on_the_dopant_percent": 0.8}, "valence_edge": {"shift_eV": 0.379, "weight_kept_percent": 87, "on_the_dopant_percent": 11.0, "split_between": [{"shift_eV": -0.874, "weight_percent": 13}, {"shift_eV": 0.379, "weight_percent": 87}]}, "next_valleys": [{"band": "conduction", "at": "0.25 of the way from K to H", "from_the_edge_when_undoped_eV": 0.125, "change_eV": -0.014}], "free_holes": {"with_the_dopant": {"optical_mass_in_electron_masses": 0.722, "unscreened_plasma_energy_eV": 2.1}, "undoped_in_a_uniform_background": {"gap_change_eV": -0.065, "fermi_level_below_the_valence_edge_eV": 0.773, "optical_mass_in_electron_masses": 0.756, "unscreened_plasma_energy_eV": 2.05}, "undoped_with_rigid_bands": {"fermi_level_below_the_valence_edge_eV": 0.745, "optical_mass_in_electron_masses": 0.776, "optical_mass_by_axis": {"across c": 0.676, "along c": 1.1}, "unscreened_plasma_energy_eV": 2.02, "states_at_the_fermi_level_per_eV_cm3": 9.6e+21}}, "band_at_the_fermi_surface": {"slope_over_the_undoped_band's": 1.07, "at_each_pair_of_k_points": [1.05, 1.1, 1.07, 1.07], "with_only_the_seven_nearest_put_down_to_the_array": 1.07, "with_the_array's_own_slowing": 0.86, "weight_kept_percent": 87, "on_the_dopant_percent": 4.7, "mostly_in_its_shell": "p", "on_the_replaced_atom_when_undoped_percent": 1.7}, "notes": ["It's given no Fermi level with the dopant, since in such layered cells the sampled k-points often disagree with the cell's own k-mesh. Its mass rests on the same points, and so is uncertain."]}, "r²SCAN, a meta-GGA": {"k_mesh": "6×6×6, shifted off Γ", "spin": "It was started with a moment, and lost it.", "outcome": "Each dopant gives 1 free hole to the host's valence band, or 2.3×10²¹ cm⁻³.", "undoped_gap_eV": 1.149, "gap_change_eV": -0.211, "conduction_edge": {"shift_eV": 0.062, "weight_kept_percent": 94, "on_the_dopant_percent": 0.7}, "valence_edge": {"shift_eV": 0.273, "weight_kept_percent": 88, "on_the_dopant_percent": 9.9, "split_between": [{"shift_eV": -0.808, "weight_percent": 11}, {"shift_eV": 0.273, "weight_percent": 88}]}, "next_valleys": [{"band": "conduction", "at": "0.25 of the way from K to H", "from_the_edge_when_undoped_eV": 0.168, "change_eV": 0.014}], "free_holes": {"undoped_in_a_uniform_background": {"gap_change_eV": 0.021, "fermi_level_below_the_valence_edge_eV": 0.725, "optical_mass_in_electron_masses": 0.859, "unscreened_plasma_energy_eV": 1.92}, "undoped_with_rigid_bands": {"fermi_level_below_the_valence_edge_eV": 0.729, "optical_mass_in_electron_masses": 0.849, "optical_mass_by_axis": {"across c": 0.76, "along c": 1.11}, "unscreened_plasma_energy_eV": 1.93, "states_at_the_fermi_level_per_eV_cm3": 9.6e+21}, "rigid_bands'_change_with_spin_orbit_coupling": {"fermi_level's_depth_eV": -0.058, "optical_mass_percent": 0}}, "notes": ["We couldn't follow the unfolded band at the sampled k-points, where the dopant mixes strongly with it or another band crosses it, so it's given no Fermi level or mass."]}, "TASK, a meta-GGA made for band gaps": {"k_mesh": "6×6×6, shifted off Γ", "spin": "It was started with a moment, and lost it.", "outcome": "Each dopant gives 1 free hole to the host's valence band, or 2.3×10²¹ cm⁻³.", "undoped_gap_eV": 1.374, "gap_change_eV": -0.255, "conduction_edge": {"shift_eV": 0.053, "weight_kept_percent": 92, "on_the_dopant_percent": 0.6}, "valence_edge": {"shift_eV": 0.307, "weight_kept_percent": 87, "on_the_dopant_percent": 10.0, "split_between": [{"shift_eV": -0.845, "weight_percent": 12}, {"shift_eV": 0.307, "weight_percent": 87}]}, "next_valleys": [{"band": "conduction", "at": "0.25 of the way from K to H", "from_the_edge_when_undoped_eV": 0.022, "change_eV": 0.034}], "free_holes": {"undoped_in_a_uniform_background": {"gap_change_eV": 0.011, "fermi_level_below_the_valence_edge_eV": 0.757, "optical_mass_in_electron_masses": 0.835, "unscreened_plasma_energy_eV": 1.95}, "undoped_with_rigid_bands": {"fermi_level_below_the_valence_edge_eV": 0.754, "optical_mass_in_electron_masses": 0.826, "optical_mass_by_axis": {"across c": 0.724, "along c": 1.15}, "unscreened_plasma_energy_eV": 1.96, "states_at_the_fermi_level_per_eV_cm3": 9.5e+21}}, "notes": ["We couldn't follow the unfolded band at the sampled k-points, where the dopant mixes strongly with it or another band crosses it, so it's given no Fermi level or mass."]}, "LAK, a meta-GGA made for gaps and bonding": {"k_mesh": "6×6×6, shifted off Γ", "spin": "It was started with a moment, and lost it.", "outcome": "Each dopant gives 1 free hole to the host's valence band, or 2.3×10²¹ cm⁻³.", "undoped_gap_eV": 1.193, "gap_change_eV": -0.222, "conduction_edge": {"shift_eV": 0.067, "weight_kept_percent": 94, "on_the_dopant_percent": 0.7}, "valence_edge": {"shift_eV": 0.289, "weight_kept_percent": 88, "on_the_dopant_percent": 9.4, "split_between": [{"shift_eV": -0.874, "weight_percent": 11}, {"shift_eV": 0.289, "weight_percent": 88}]}, "next_valleys": [{"band": "conduction", "at": "0.25 of the way from K to H", "from_the_edge_when_undoped_eV": 0.162, "change_eV": 0.021}], "free_holes": {"undoped_in_a_uniform_background": {"gap_change_eV": 0.006, "fermi_level_below_the_valence_edge_eV": 0.765, "optical_mass_in_electron_masses": 0.854, "unscreened_plasma_energy_eV": 1.93}, "undoped_with_rigid_bands": {"fermi_level_below_the_valence_edge_eV": 0.759, "optical_mass_in_electron_masses": 0.844, "optical_mass_by_axis": {"across c": 0.763, "along c": 1.07}, "unscreened_plasma_energy_eV": 1.94, "states_at_the_fermi_level_per_eV_cm3": 9.1e+21}}, "notes": ["We couldn't follow the unfolded band at the sampled k-points, where the dopant mixes strongly with it or another band crosses it, so it's given no Fermi level or mass."]}, "agreement": "The methods agree on the number of free carriers. At the undoped lattice the gap narrows in HSE06, r²SCAN, TASK and LAK."}, "run_times": ["PBEsol relaxation of a doped cell in VASP, 6 runs (72 atoms): 386 to 970 s each on 8 vCPUs (AMD EPYC).", "r²SCAN+rVV10 relaxation of a doped cell in VASP, 2 runs (72 atoms): 1,615 to 1,933 s each on 32 vCPUs (AMD EPYC, Intel Xeon).", "r²SCAN+rVV10 relaxation of a doped cell in VASP (24 atoms): 365 s on 8 vCPUs (AMD EPYC).", "r²SCAN bands of the doped cell in VASP, 2 runs (24 atoms): 259 to 649 s each on 16 vCPUs (AMD EPYC, Intel Xeon).", "r²SCAN+rVV10 relaxation of a doped cell in VASP (24 atoms): 173 s on 16 vCPUs (Intel Xeon).", "r²SCAN+rVV10 stress of the doped cell in VASP (24 atoms): 1,110 s on 16 vCPUs (AMD EPYC).", "r²SCAN+rVV10 stress of the undoped cell in VASP (24 atoms): 889 s on 8 vCPUs (AMD EPYC).", "r²SCAN bands of the undoped cell in VASP (24 atoms): 267 s on 16 vCPUs (AMD EPYC).", "r²SCAN bands of the undoped cell with carriers in a uniform background in VASP (24 atoms): 276 s on 16 vCPUs (AMD EPYC).", "TASK bands of the doped cell in VASP (24 atoms): 757 s on 16 vCPUs (Intel Xeon).", "TASK bands of the undoped cell in VASP (24 atoms): 322 s on 16 vCPUs (AMD EPYC).", "TASK bands of the undoped cell with carriers in a uniform background in VASP (24 atoms): 290 s on 16 vCPUs (AMD EPYC).", "LAK bands of the doped cell in VASP (24 atoms): 693 s on 16 vCPUs (Intel Xeon).", "LAK bands of the undoped cell in VASP (24 atoms): 316 s on 16 vCPUs (AMD EPYC).", "LAK bands of the undoped cell with carriers in a uniform background in VASP (24 atoms): 334 s on 16 vCPUs (AMD EPYC).", "HSE06 bands of the doped cell in VASP (24 atoms): 3,424 s on 32 vCPUs (AMD EPYC).", "HSE06 bands of the undoped cell in VASP (24 atoms): 3,518 s on 32 vCPUs (AMD EPYC).", "HSE06 bands of the undoped cell with carriers in a uniform background in VASP (24 atoms): 3,606 s on 32 vCPUs (Intel Xeon)."]}